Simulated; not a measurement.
{"formula": "Ga4SnSb2Se", "space_group": "I-42m", "property": "effective masses", "method": {"name": "r²SCAN+rVV10 without spin–orbit coupling or phonons, as the bare bands' conductivity masses, averaged over each edge's carriers at 300 K", "program": "The DFT code and BoltzTraP2 26.3.1", "known_error": "In our tests against HSE06 with spin–orbit coupling, r²SCAN's mean masses were 8% off for the electrons of 12 semiconductors and 13% off for the holes of nine, which were mostly too light."}, "notes": ["A carrier's mass is the harmonic mean over directions.", "The distance to the next band is the least at one k-point, among the states within 0.1 eV of the edge.", "A density-of-states mass gives the effective density of states at 300 K, and can lie under the conductivity mass where a band isn't parabolic.", "Spin–orbit coupling on its heavy atoms can change the masses markedly.", "The remaining notes are on the crystal's structure and ground state.", "The ground state's two gaps alone don't show whether spin–orbit coupling has inverted the bands.", "With spin–orbit coupling a gap in r²SCAN+rVV10 is usually too narrow, unless the bands are inverted, so it needn't be nearer the real one than the gap without."], "caution": "The crystal's structure or ground state is in some doubt; see the notes after the results.", "values": {"electron_mass_mₑ": 0.054, "electron_masses_by_direction_mₑ": {"in the ab plane": 0.057, "along c": 0.047}, "electron_density_of_states_mass_mₑ": 0.046, "effective_density_of_conduction_states_at_300_K_per_cm3": 2.5e+17, "conduction_bottom_at": "Γ", "distance_to_the_next_conduction_band_eV": 0.64, "hole_mass_mₑ": 0.33, "hole_masses_by_direction_mₑ": {"in the ab plane": 0.4, "along c": 0.24}, "hole_density_of_states_mass_mₑ": 0.47, "effective_density_of_valence_states_at_300_K_per_cm3": 8.1e+18, "valence_top_at": "Γ", "distance_to_the_next_valence_band_eV": 0.03}, "structure": {"cell": {"a": 6.032, "c": 12.081}, "sites": [["Ga", "8i", 0.2473, 0.2473, 0.3778], ["Sn", "2a", 0, 0, 0], ["Sb", "4d", 0, 0.5, 0.25], ["Se", "2b", 0, 0, 0.5]], "relaxed_in": "r²SCAN+rVV10", "starting_structure": "a calculated one from the Alexandria database"}, "ground_state": {"method": "r²SCAN+rVV10", "program": "dft", "energy_above_hull_meV_per_atom": 47, "magnetic_order": "none"}, "notes_on_the_results": {"notes": ["The remaining notes are on the crystal's structure and ground state.", "In r²SCAN+rVV10, a gap as narrow as this crystal's is often half the real one, or less."]}, "run_times": {"this_property": ["r²SCAN+rVV10 single point with band energies (8 atoms, 5×5×5 k-mesh, bands at 30 k-points): 13 s on 4 vCPUs (AMD EPYC).", "r²SCAN+rVV10 single point with band energies, 5 runs (8 atoms, 5×5×5 k-mesh): from 10 s (bands at 128 k-points) to 15 s (bands at 320 k-points) on 16 vCPUs (AMD EPYC), summing to 60 s.", "BoltzTraP2, band interpolation and Boltzmann transport (8 atoms, 4 bands, 626 irreducible k-points): 16 s on 4 vCPUs (AMD EPYC).", "Together these used 18 vCPU-minutes."]}}